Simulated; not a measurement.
{"formula": "Ca2PbFeCl8", "space_group": "P2/m", "property": "relaxed structure and formation energy", "method": {"name": "r²SCAN+U+rVV10 (U = 2.5 eV on Fe)", "program": "dft", "known_error": "On oxides and halides with a U in our tests, it missed measured formation enthalpies by 0.03 eV per atom and volumes by 2% on average. Its competing phases and elements may have used any of our builds. Put on one zero, their energies agreed within 0.13 meV per atom in nine of ten, but about one magnetic run in fifty ended in another state."}, "notes": ["A learned potential took the relaxation's first steps, and DFT finished it. No distortion of lower symmetry was looked for, except any that an order of spins or orbitals brings, so the crystal may be unstable against one.", "The values with spin–orbit coupling rest on a further run, with no atom moved and the spins started along c. All the others leave it out. In our tests on four compounds of Pb, formation energies lay 0.12 eV per atom below measured enthalpies on average without the coupling, and 0.03 below with it.", "The hull is built from a list of measured and predicted phases of these elements, in the same method. Most of those were relaxed by a learned potential and then loosely by DFT, which in a few left the potential's cell as it was.", "The energies of the metals with a U, and of O₂, F₂ and Cl₂, each have a shift that is fitted to measured formation enthalpies.", "A label such as Cl1 counts that element's sites, in the structure's order.", "The formation energy is relative to fcc Ca, fcc Pb, Fe's fitted energy and Cl₂'s fitted energy.", "Our list of phases has no other structure of this formula, so none was compared.", "Its gap is called direct or indirect in the zone of the magnetic cell, which is twice as large as the crystal's primitive cell and folds its bands.", "In our tests on five chlorides and bromides, the gap in r²SCAN with a U was up to 1.5 eV too narrow.", "r²SCAN+U+rVV10 can choose the wrong magnetic order, or give one to a crystal that really has none."], "caution": "Some of these results are doubtful; see the notes after them.", "values": {"formation_energy_eV_per_atom": -1.972, "energy_above_hull_meV_per_atom": 46, "band_gap_eV": 3.2, "gap_is_direct": true, "least_direct_gap_eV": 3.2, "density_g_per_cm3": 3.27, "volume_Å3_per_atom": 26.56, "magnetic_order": "antiferromagnetic", "kind_of_order_is_decided_in_this_method": true, "net_moment_μB_per_formula_unit": 0.0, "formation_energy_with_spin_orbit_eV_per_atom": -1.945, "band_gap_with_spin_orbit_eV": 3.18, "dimensions_of_bonding": 3, "is_polar": false, "nearest_neighbours_Å": {"Fe–Cl": 2.48, "Ca–Cl": 2.72, "Pb–Cl": 2.84}, "neighbours": {"Ca": "6 Cl (2 at 2.72, 2 at 2.73 and 2 at 2.74 Å) [CaCl₆ octahedron, angles 76 to 97°]", "Pb": "6 Cl (2 at 2.84 and 4 at 2.88 Å) [PbCl₆ octahedron, angles 74 to 106°]", "Fe": "6 Cl (4 at 2.48 and 2 at 2.57 Å) [FeCl₆ octahedron]", "Cl1": "2 Ca at 2.73 Å and 1 Pb at 2.84 Å", "Cl2": "1 Fe at 2.57 Å and 2 Ca at 2.72 Å", "Cl3": "1 Fe at 2.48 Å, 1 Ca at 2.74 Å and 1 Pb at 2.88 Å"}, "shortest_distances_of_other_pairs_Å": {"Ca–Ca": 3.88}, "lowest_mixture_of_other_formulas": [{"formula": "CaCl2", "space_group": "Pbca", "share_of_atoms": 0.5, "formation_energy_eV_per_atom": -2.734, "structure_is_by_analogy": true}, {"formula": "PbCl2", "space_group": "Pnma", "share_of_atoms": 0.25, "formation_energy_eV_per_atom": -1.389, "structure_is_from": "the Materials Project"}, {"formula": "FeCl2", "space_group": "C2/m", "share_of_atoms": 0.25, "formation_energy_eV_per_atom": -1.217, "structure_is_from": "the Materials Project"}], "energy_above_that_mixture_meV_per_atom": 46}, "structure": {"cell": {"a": 6.097, "b": 8.173, "c": 6.395, "beta": 90.31}, "sites": [["Ca", "2i", 0, 0.2625, 0], ["Pb", "1g", 0.5, 0, 0.5], ["Fe", "1h", 0.5, 0.5, 0.5], ["Cl", "2m", 0.2347, 0, 0.8631], ["Cl", "2n", 0.2534, 0.5, 0.8252], ["Cl", "4o", 0.2647, 0.2822, 0.3467]], "relaxed_in": "r²SCAN+U+rVV10 (U = 2.5 eV on Fe)", "before_relaxation": {"source": "a calculated one from the Alexandria database", "space_group": "P2/m", "cell": {"a": 6.253, "b": 8.309, "c": 6.458, "beta": 90.58}, "sites": [["Ca", "2i", 0, 0.2634, 0], ["Pb", "1g", 0.5, 0, 0.5], ["Fe", "1h", 0.5, 0.5, 0.5], ["Cl", "2m", 0.2143, 0, 0.8452], ["Cl", "2n", 0.2353, 0.5, 0.8094], ["Cl", "4o", 0.2859, 0.284, 0.3328]]}}, "notes_on_the_results": {"notes": ["The lowest orders that were compared lie within 1 meV per magnetic atom of each other, so in this method the crystal would order only below about 10 K, if at all, unless other pairs of spins couple more strongly.", "Through its 6 Cl, Ca shares edges with 2 Ca, and corners with 4 Pb and 4 Fe. Through its 6 Cl, Pb shares edges with 2 Fe, and corners with 8 Ca. Through its 6 Cl, Fe shares edges with 2 Pb, and corners with 8 Ca.", "The CaCl₂ in the mixture lies 10 meV per atom below a measured form, which is in space group Pnnm (COD 1011280).", "Occupations of the d shells' natural orbitals, out of 1 for each spin, with U = 2.5 eV on Fe: Fe, majority 1.00 × 5 and minority 0.99, 0.12, 0.09, 0.03 × 2.", "The electrons with a U may settle in several states, and this is the lowest that a search found in this cell."]}, "run_times": {"relaxation_and_ground_state": ["The learned potential PET-OMat, first guess at the structure, which DFT may not use (12 atoms): 15 s on 4 vCPUs (Intel Xeon).", "r²SCAN+U+rVV10 single point, 7 runs (12 atoms): from 12 s (24 k-points, light settings) to 3.2 min (36 k-points, spin-polarised) on 4 vCPUs (Intel Xeon), summing to 5.1 min.", "r²SCAN+U+rVV10 single point, 11 runs (spin-polarised): from 7 s to 19 s (both of those: 24 atoms, 12 k-points, light settings) on 16 vCPUs, summing to 2.4 min.", "r²SCAN+U+rVV10 search for the lowest filling of the orbitals, 2 runs (spin-polarised, light settings): 60 s (24 atoms, 6 k-points) and 4.2 min (12 atoms, 8 k-points) on 4 vCPUs (Intel Xeon).", "r²SCAN+U+rVV10 relaxation (12 atoms, 36 k-points, spin-polarised, 7 steps): 10 s on 16 vCPUs (AMD EPYC).", "r²SCAN+U+rVV10 single point with band energies, 3 runs (24 atoms, spin-polarised): from 20 s (12 k-points, bands at 9 k-points) to 71 s (54 k-points, bands at 40 k-points) on 16 vCPUs (Intel Xeon), summing to 2.0 min.", "r²SCAN+U+rVV10+SOC single point with band energies (24 atoms, 12 k-points, bands at 9 k-points): 51 s on 16 vCPUs (Intel Xeon).", "Together these used 2.1 vCPU-hours."]}}